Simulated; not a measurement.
{"formula": "Mg2CdTe3", "space_group": "Cc", "property": "point defect", "of": {"defect": "Al on Mg's site", "site": ["Mg", "4a", 0, 0.0831, 0]}, "method": {"name": "HSE06 supercell at one k-point, with the atoms held where r²SCAN+rVV10 left them after a search in PBEsol, and corrected for its size", "program": "VASP 6.6.1, with our DFT code for the band gap and the permittivities, and pydefect 0.10.1 for the correction", "known_error": "Twenty donors' levels were 0.13 eV from measured ones on average, but the eight deeper than 0.1 eV were 0.3 off and the worst 1.2."}, "notes": ["Only the nearest neighbours are listed, so longer bonds may be left out.", "The remaining notes are on the crystal's structure and ground state.", "The gap in r²SCAN+rVV10 is typically 20 to 30% too narrow, by our tests.", "With spin–orbit coupling a gap in r²SCAN+rVV10 is usually too narrow, so it needn't be nearer the real one than the gap without."], "caution": "Some of these results are doubtful; see the notes after them.", "values": {"host_band_gap_eV": 2.71, "stable_charges": [1, -1], "further_charges_may_be_stable": true, "transition_levels": [{"charges": "+1/-1", "above_valence_band_eV": 2.59, "below_conduction_band_eV": 0.12}]}, "structure": {"cell": {"a": 7.914, "b": 13.713, "c": 7.921, "beta": 109.45}, "sites": [["Mg", "4a", 0, 0.0831, 0], ["Mg", "4a", 0.0017, 0.2495, 0.5001], ["Cd", "4a", 0.0016, 0.4161, 1.0007], ["Te", "4a", 0.3733, 0.0853, 0.122], ["Te", "4a", 0.3748, 0.2524, 0.6272], ["Te", "4a", 0.3806, 0.4166, 0.1272]], "relaxed_in": "r²SCAN+rVV10", "starting_structure": "a calculated one from the Alexandria database"}, "ground_state": {"method": "r²SCAN+rVV10", "program": "our DFT code", "energy_above_hull_meV_per_atom": 2, "magnetic_order": "none"}, "notes_on_the_results": {"notes": ["Charges from +1 to −1 were calculated, in a supercell of 48 atoms whose images lie 12.1 Å apart. There, at one mean-value k-point, away from Γ, VASP relaxed ten defect structures with PBEsol, and then, with r²SCAN+rVV10, the best at each charge that the defect held. A relaxation stops, often at its first step in the second functional, once it is predicted to gain under 4 meV more in the first or 8 meV in the second, and that gain is counted. One that runs out of steps may have up to 50 meV left. The size correction (after Kumagai and Oba) uses a static permittivity of 8.1 to 8.2 by axis. Of two sites it is on the one that is lowest at a charge of +1, by 0.01 eV in PBEsol. Its other charges were started only there, and on another site its levels may differ.", "VASP then ran HSE06 on four of the defect's structures and on the perfect cell, with the atoms held. Those are the states that were stable in r²SCAN or might become so, and the hybrid hasn't tested any other charge. The valence-band top is the perfect cell's highest level, moved by r²SCAN's step from its k-point to the true top, and the gap of 2.7 eV is HSE06's by our DFT code. These values leave out spin–orbit coupling, which narrows the ground state's gap by 0.26 eV.", "As the Fermi level rises through the gap, the defect's charge goes from +1 to −1. (+1/−1) lies 2.59 eV above the valence-band top and 0.12 eV below the conduction-band bottom. It takes more than one electron at once, but there the charge 0 lies 0.08 eV higher by a hydrogen-like estimate, so near that a negative U isn't shown.", "Counting from the valence-band top, the study from r²SCAN+rVV10's energies, in the same gap, has (+1/0) at 2.49 eV; (0/−1) unsettled at 2.63 eV. That study's energy at a charge of 0 isn't plain r²SCAN's, whose self-interaction tends to spread a carrier. The trapped electron's energy is taken from its orbital, as calculated in the same structure without that carrier. Not all of that study's levels are settled.", "At a charge of +1, it has 4 Te at 2.65 Å, where Mg had 4 Te at 2.78 Å. At a charge of −1, it has 3 Te at 2.83 Å, 2 Mg at 3.09 Å and 1 Cd at 3.27 Å, where Mg had 4 Te at 2.78 Å (of which 1 Te is now 4.38 Å away), and lies 1.9 Å off the site.", "A charge of 0 came out stable in r²SCAN, and here its energy is only an estimate, so the level that skips it may be false.", "HSE06 often makes so wide a gap too narrow, by a few tenths of an eV or, in the widest, by over 2 eV, so levels may lie further from one edge or both than is given, and one just inside the true gap may be missed."]}, "run_times": {"this_property": ["Our DFT code, r²SCAN single point, 2 runs (12 atoms): 36 s (3×3×3 k-mesh) and 56 s (96 k-points) on 4 vCPUs (Intel Xeon Platinum 8488C).", "Our DFT code, r²SCAN single point with band energies, 3 runs (12 atoms): from 12 s (3×3×3 k-mesh, bands at 5 k-points) to 37 s (3×3×3 k-mesh, bands at 80 k-points) on 4 vCPUs (AMD EPYC), summing to 81 s.", "Our DFT code, HSE06 single point with band energies (12 atoms, 3×3×3 k-mesh, bands at 1 k-point): 86 s on 16 vCPUs (AMD EPYC).", "Our DFT code, r²SCAN DFPT Γ-point phonons, permittivity and Born charges with their ground state (12 atoms, 36 k-points, further k-points of its own for the field's response): 77 s on 16 vCPUs (AMD EPYC).", "pydefect, finite-size charge corrections, 18 runs: 2 to 3 s each on 4 vCPUs, summing to 47 s.", "Its runs, timed or not, include those on the perfect crystal, and the semilocal search for the defect's structures."]}}